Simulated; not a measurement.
{"what": "The passage of one Hf atom through graphene with a four-atom hole (one C and its three neighbours).", "series": ["Metals through graphene with a four-atom hole (one C and its three neighbours) (the metal changes)", "Hf through openings in graphene (the opening changes)"], "method": "Plane-wave PAW DFT in our DFT code, with a smooth cutoff about 390 eV, Gaussian smearing of 0.05 eV, a dipole correction and a search for lower electronic states at each minimum and top. Structures, and every value that names no other method, are from r²SCAN+rVV10 on a shifted 2×2 k-mesh, at its own lattice constant. The values of HSE06+rVV10, rev-vdW-DF2, RPBE are single points at those structures, and not their own minima or saddles. HSE06's rVV10 has our DFT code's own fitted damping. RPBE has no dispersion. Each value under energies includes the change that r²SCAN+rVV10 gave on a shifted 4×4 k-mesh. The periodic cell is neutral, with one guest, and the sheet free-standing, with no substrate, metal film or field. Energies are static, with no zero-point or thermal terms, and with collinear spin and no spin–orbit coupling.", "search": "The learned potential PET-MAD-S 1.6 proposed the structures: it dropped the atom on up to ten spots of each face (or of one, where they're alike) and put it at 16 random places in the sheet, all within 3.0 Å of the defect's middle, and relaxed 1 way through, of which 1 had its minima relaxed in DFT. The minima and tops given here were then relaxed in r²SCAN+rVV10, with every atom free and the cell fixed, the tops by a climbing elastic band. The atom was also dropped into the widest channel in r²SCAN+rVV10 itself. The path is the lowest over all those hops, which may be joined through copies by symmetry. Hops that looked far lower than the highest weren't climbed. No path was tried on which the atom stays behind in place of one of the sheet's, so a lower route may exist.", "lab_check": "The barriers are unchecked, as we found no measured one for a metal's passage through a known opening. Against related measurements, mostly on supported sheets or bulk crystals, r²SCAN+rVV10 missed two of our marks. Taking a top under the free atom's energy plus 0.3 eV as passable, it gave 4 of 5 reported outcomes (3 of them inferred with DFT's help), but not the only one that was blocked, Au at bilayer silica. For K on graphene it gave a binding 46% (0.46 eV) stronger, and a height just over 7% lower, than those on graphite, against marks of 25% and 7%. It met our marks on 6 bond lengths in graphene's holes (1.2% off on average; 4 are EXAFS fits of N-doped carbon powders) and on adatoms' sites and magnetism (5 of 6 right, but not Co's site).", "known_errors": "The search can miss a lower path or minimum. A second one, with other random starts and twice the effort, moved 5 of 58 random cases' barriers by over 0.1 eV: one down by 0.4 eV (53%), and four up by 8 to 14%. Another learned potential led DFT to a barrier over 0.1 eV lower in 2 of 27 (by 4 to 5%), and to such a deeper minimum in 1 of 28 (by 7% of its binding). Cells about twice as large moved 10 barriers by 0.05 eV on average (1.5% of their mean, but 45% of the smallest), and their binding energies by up to 7%, though the cases that depend most on the k-mesh weren't among them. In 4 cases VASP, on the same structures, differed by up to 0.02 eV in the barrier (at most 8%) and up to 0.13 eV in the binding energy (29% of that one).", "definitions": "A minimum counts if the guest has pulled none of the sheet's atoms from its place and lies within 3.8 Å of the defect's axis, or else only where no other was found. A landing is the lowest such one that an atom dropped from that side relaxed into, which can lie within the sheet, or at which the proposed paths stopped at over 0.5 Å from the middle on that side, if the way from there has the same top. A barrier is the path's top over that landing, so it leaves out the energy to get away again afterwards. The binding energy is the free atom's and the empty sheet's, less that of the deepest minimum that counts, which needn't lie on the path. A height is over the sheet's middle plane, as that lies about the atom. The solid metal is hcp Hf.", "empty_sheet": {"cell": "C68", "unstrained_lattice_constant_A": 2.455, "faces_are_alike": true, "widest_straight_channel_radius_to_the_nuclei_A": 2.25, "buckling_A": 0.0, "cell_moment_muB": {"r²SCAN+rVV10": 1.0, "HSE06+rVV10": 1.0, "rev-vdW-DF2": 0.0, "RPBE": 0.0}, "about_the_moments": "On the finer k-mesh r²SCAN+rVV10 gives the cell 1.23 μB, so these moments, and the splitting of any levels, come partly from the coarser one.", "work_function_of_the_upper_face_eV": 4.83, "about": "This is the lowest form that was found from starts near the plain cut. One whose atoms have hopped to other sites could be lower.", "largest_move_as_the_opening_relaxed_A": 0.43}, "free_atom_moment_muB": {"r²SCAN+rVV10": 2.0, "HSE06+rVV10": 2.0, "rev-vdW-DF2": 2.0, "RPBE": 2.0}, "outcome": "In r²SCAN+rVV10 the opening holds the atom 5.6 eV more tightly than the perfect sheet does, so getting away costs more than passing.", "energies": {"barrier_from_above_eV": {"r²SCAN+rVV10": 0.14, "HSE06+rVV10": 0.26, "rev-vdW-DF2": 0.18, "RPBE": 0.22}, "binding_energy_eV": {"r²SCAN+rVV10": 7.25, "HSE06+rVV10": 7.38, "rev-vdW-DF2": 6.56, "RPBE": 5.64}, "top_over_the_free_atom_eV": {"r²SCAN+rVV10": -7.11, "HSE06+rVV10": -7.12, "rev-vdW-DF2": -6.38, "RPBE": -5.42}, "deepest_minimum_over_the_solid_metal_eV": {"r²SCAN+rVV10": -0.56}, "top_over_the_solid_metal_eV": {"r²SCAN+rVV10": -0.42}, "deepest_minimum_over_an_adatom_on_the_perfect_sheet_eV": {"r²SCAN+rVV10": -5.61, "HSE06+rVV10": -5.75, "rev-vdW-DF2": -4.94, "RPBE": -4.75}, "top_over_an_adatom_on_the_perfect_sheet_eV": {"r²SCAN+rVV10": -5.47, "HSE06+rVV10": -5.49, "rev-vdW-DF2": -4.76, "RPBE": -4.53}}, "agreement": {"barrier_from_above": "The 4 functionals span 0.12 eV (86% of r²SCAN+rVV10's value), and agree on the sign.", "binding_energy": "The 4 functionals span 1.74 eV (24% of r²SCAN+rVV10's value), and agree on the sign.", "top_over_the_free_atom": "The 4 functionals span 1.70 eV (24% of r²SCAN+rVV10's value), and agree on the sign."}, "landing_from_above": {"height_A": 0.23, "nearest_neighbours_A": {"C": [2.26, 2.26, 2.34, 2.35, 2.66, 2.67]}, "guest_hirshfeld_moment_muB": 0.0, "guest_bader_charge_e": 2.18, "sheet_bonds_opened": ["C–C from 1.73 to 2.62 Å", "C–C from 1.74 to 2.62 Å"], "largest_move_of_a_sheet_atom_A": 0.8, "cell_moment_muB": {"r²SCAN+rVV10": 0.0, "HSE06+rVV10": 0.0, "rev-vdW-DF2": 0.0, "RPBE": 0.0}, "work_function_of_the_upper_face_eV": 4.24}, "top_of_the_path": {"height_A": 0.15, "nearest_neighbours_A": {"C": [2.28, 2.29, 2.39, 2.46, 2.5, 2.71]}, "guest_hirshfeld_moment_muB": 0.0, "guest_bader_charge_e": 2.2, "sheet_bonds_opened": ["C–C from 1.74 to 2.26 Å", "C–C from 1.73 to 2.60 Å", "C–C from 1.74 to 2.61 Å"], "largest_move_of_a_sheet_atom_A": 0.69, "cell_moment_muB": {"r²SCAN+rVV10": 0.0, "HSE06+rVV10": 0.0, "rev-vdW-DF2": 0.0, "RPBE": 0.0}, "work_function_of_the_upper_face_eV": 4.3, "energy_of_bending_the_sheet_alone_eV": 4.82}, "path": {"about": "From above to below, in r²SCAN+rVV10, without the finer mesh. Energies count from the landing from above, and the images' include the smearing's entropy.", "steps": [{"minimum_eV": 0.0, "height_A": 0.23, "nearest_neighbours_A": {"C": [2.26, 2.26, 2.34, 2.35, 2.66, 2.67]}}, {"hop": "climbed", "top_eV": 0.13, "images_height_A": [0.23, 0.15, -0.03, -0.17, -0.23], "images_eV": [0.0, 0.13, 0.11, 0.1, -0.03], "images_cell_moment_muB": [0, 0, 0, 0, 0]}, {"minimum_eV": 0.0, "height_A": -0.23, "nearest_neighbours_A": {"C": [2.26, 2.26, 2.34, 2.35, 2.66, 2.67]}}], "crosses_this_far_from_the_axis_A": 0.1, "higher_paths_tops_eV": [0.35]}, "structures": {"about": "Cartesian positions in Å, from r²SCAN+rVV10, of the guest and of 24 of the sheet's atoms about its way.", "cell": [[14.728, 0.0, 0.0], [-7.364, 12.755, 0.0], [0.0, 0.0, 14.0]], "empty": ["C -0.87 2.08 0.00", "C -1.16 3.49 0.00", "C 2.44 -4.18 0.00", "C 1.37 -1.79 0.00", "C 2.44 -2.75 0.00", "C 2.23 -0.29 0.00", "C 3.61 -0.74 0.00", "C 0.87 2.08 0.00", "C 2.08 1.20 0.00", "C 0.00 4.28 0.00", "C 1.16 3.49 0.00", "C 3.71 -2.14 0.00", "C 4.84 -0.02 0.00", "C 3.50 2.02 0.00", "C -3.61 -0.74 0.00", "C -2.44 -4.19 0.00", "C -3.71 -2.14 0.00", "C -2.44 -2.76 0.00", "C -2.24 -0.28 0.00", "C -3.50 2.02 0.00", "C -2.09 1.21 0.00", "C 0.00 -4.04 0.00", "C -1.37 -1.79 0.00", "C 0.00 -2.41 0.00"], "landing_from_above": ["Hf 0.00 -0.28 0.25", "C -0.89 2.20 -0.16", "C -1.15 3.59 -0.02", "C 2.44 -4.27 0.23", "C 1.17 -2.20 0.57", "C 2.39 -2.83 0.29", "C 2.25 0.00 -0.37", "C 3.53 -0.69 -0.23", "C 0.89 2.20 -0.15", "C 2.21 1.39 -0.25", "C 0.00 4.37 0.04", "C 1.15 3.59 -0.01", "C 3.60 -2.10 0.01", "C 4.81 0.00 -0.24", "C 3.53 2.12 -0.16", "C -3.53 -0.69 -0.22", "C -2.43 -4.27 0.24", "C -3.60 -2.10 0.02", "C -2.39 -2.83 0.30", "C -2.25 0.00 -0.36", "C -3.54 2.12 -0.17", "C -2.21 1.40 -0.25", "C 0.00 -4.38 0.32", "C -1.16 -2.19 0.58", "C 0.00 -2.99 0.54"], "top_of_the_path": ["Hf 0.12 -0.16 0.15", "C -1.12 2.19 -0.37", "C -1.19 3.56 -0.14", "C 2.44 -4.25 0.15", "C 1.18 -2.15 0.43", "C 2.41 -2.82 0.17", "C 2.34 0.01 -0.41", "C 3.59 -0.69 -0.29", "C 1.07 2.11 0.14", "C 2.34 1.39 -0.18", "C 0.00 4.30 0.06", "C 1.17 3.53 0.15", "C 3.63 -2.11 -0.09", "C 4.86 0.00 -0.25", "C 3.61 2.12 -0.08", "C -3.56 -0.69 -0.21", "C -2.44 -4.25 0.27", "C -3.61 -2.10 0.04", "C -2.39 -2.81 0.31", "C -2.31 0.01 -0.41", "C -3.62 2.13 -0.18", "C -2.35 1.42 -0.30", "C 0.00 -4.33 0.28", "C -1.16 -2.14 0.54", "C 0.01 -2.93 0.45"]}, "run_times": ["relaxation with r²SCAN+rVV10 in our DFT code (2 atoms): 4 s on 8 vCPUs (AMD EPYC).", "starting structures, relaxed by the learned potential PET-MAD-S 1.6 (68 atoms): 57 s on 4 vCPUs (AMD EPYC).", "r²SCAN+rVV10 relaxations in our DFT code, with searches for lower electronic states, 23 runs (68 to 69 atoms): 73 to 891 s each on 16 vCPUs (AMD EPYC, Intel Xeon).", "a search for resting places and paths, by the learned potential PET-MAD-S 1.6 (69 atoms): 179 s on 8 vCPUs (AMD EPYC).", "r²SCAN+rVV10 climbing elastic band in our DFT code, with a search for lower electronic states at its top, 2 runs (69 atoms): 698 to 904 s each on 16 vCPUs (AMD EPYC, Intel Xeon).", "single points in our DFT code, with searches for lower electronic states, by r²SCAN+rVV10, rev-vdW-DF2, RPBE, 4 runs (1 to 69 atoms): 77 to 594 s each on 16 vCPUs (AMD EPYC, Intel Xeon).", "HSE06+rVV10 single point in our DFT code, started from r²SCAN+rVV10's, with searches for lower electronic states, 4 runs (1 to 69 atoms): 19 to 44 s each on one H200.", "single points in our DFT code, with searches for lower electronic states, by r²SCAN+rVV10 (68 atoms): 257 s on 16 vCPUs (AMD EPYC).", "r²SCAN+rVV10 relaxation of the solid metal in our DFT code (2 atoms): 21 s on 8 vCPUs (AMD EPYC)."]}